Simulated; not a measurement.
{"formula": "CoBr2", "space_group": "P-3m1", "property": "the paramagnet's gap, local moment and mass enhancement, from its frontier d bands alone", "method": {"name": "DMFT on the frontier bands, starting from the crystal as relaxed in r²SCAN+U+rVV10 (U = 2.3 eV on Co)", "program": "w2dynamics 1.1.5; Quantum ESPRESSO 7.5; our DFT code; TRIQS 4.0.2", "settings": {"bands": "r2scan", "kelvin": 600}, "run_in": "r²SCAN+DMFT on the frontier bands at 600 K", "by_quantity": ["band gap: r²SCAN+DMFT on the frontier bands at 600 K, paramagnetic"], "in_general": "Dynamical mean-field theory, by quantum Monte Carlo without magnetic order, on only the r²SCAN d bands at the Fermi level, which must stand apart. U and J come from the constrained RPA, raised by 15% (PBEsol's by 30%) where only some d orbitals count. Only density–density terms are kept. Correlations between atoms, spin–orbit coupling and other bands, which may narrow a gap, are left out. Quantum ESPRESSO gives the bands, our DFT code U and J, w2dynamics the impurity's solution, and TRIQS the lattice sums. Our own scripts choose the bands, run the loop, fit the self-energy, and derive gaps, masses and γ.", "caveats": ["The gap is found from a self-energy that is continued from imaginary frequencies, so gaps that differ by under about 0.4 eV may differ only by noise.", "Whether and by how much the calculated U and J are raised was chosen here to suit measured gaps and heat capacities, perhaps including this crystal's."]}, "values": {"paramagnet's_state_by_DMFT_on_the_frontier_bands_(insulator_semimetal_bad_metal_damped_metal_or_Fermi_liquid)": "insulator", "paramagnet's_gap_by_DMFT_on_the_frontier_bands_in_eV": 2.2, "gap_clear_of_the_other_bands_in_DMFT_on_the_frontier_bands": true, "mass_enhancement_by_DMFT_on_the_frontier_bands": null, "electronic_heat_capacity_coefficient_γ_by_DMFT_on_the_frontier_bands_per_formula_unit_in_mJ/(mol_K²)": null, "paramagnet's_lasting_local_moment_along_one_axis_by_DMFT_on_the_frontier_bands_in_μB": 3.0, "instantaneous_local_moment_along_one_axis_by_DMFT_on_the_frontier_bands_in_μB": 2.99}, "structure": {"cell": {"a": 3.745, "c": 6.101}, "sites": [["Co", "1a", 0, 0, 0], ["Br", "2d", "1/3", "2/3", 0.2356]], "relaxed_in": "r²SCAN+U+rVV10 (U = 2.3 eV on Co)", "starting_structure": "a calculated one from the Materials Project"}, "notes_on_the_results": {"notes": ["DMFT of the paramagnet at 600 K, by w2dynamics and TRIQS on Co's d bands alone, which in Quantum ESPRESSO's r²SCAN (with PBEsol's pseudopotentials) without spin are 1.98 eV wide and hold 7 electrons in five orbitals on each Co. The constrained RPA, by our DFT code, gives U = 4.4 and J = 0.55 eV. They aren't raised where all five orbitals count, so a like crystal in which fewer count is treated as more strongly correlated. Our DFT code gives the width as 2.07 eV, but the results rest on Quantum ESPRESSO's. Without spin, r²SCAN split the d orbitals of the high-spin salts Li₆MnCl₈, MnPS₃ and CoCl₂ about twice as far as PBEsol did.", "The paramagnet is an insulator, with a gap of 2.2 eV, where the bands have none. That counts these bands alone. In r²SCAN the nearest others lie 2.1 eV below the Fermi level and 3.8 eV above it, which is outside the gap if it opens evenly about that level.", "The number of electrons on each Co fluctuates by ±0.13. Electrons in each orbital, lowest level first (x lies along a, and z at right angles to a and b): t₂g 1.77 × 2; t₂g (dz²) 1.47; eg 1.00 × 2. The bands have 1.96, 1.96 and 0.56.", "Its moment is 2.99 μB at any instant, as a root mean square along one axis, and 2.99 μB of that lasts rather than being screened. The states peak at roughly −2.5, −1.3, +1.2 and +3.0 eV from the middle of the gap. The gap is found from a self-energy that is continued from imaginary frequencies, so gaps that differ by under about 0.4 eV may differ only by noise."], "on_the_method": {"caveats": ["The paramagnet is an insulator, with a gap of 2.2 eV, where the bands have none. That counts these bands alone."]}}, "run_times": {"this_calculation": ["Quantum ESPRESSO, r²SCAN ground state and orbital-projected bands (3 atoms): 81 s on 16 vCPUs (AMD EPYC)."]}}